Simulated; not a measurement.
{"material": "amorphous Si₆₆B₂₅Zr₉ oxynitride with 17% N", "family": "silicate glasses and oxynitrides", "design": {"base": "Si", "second": "Zr", "second_percent": 9, "third": "B", "third_percent": 25, "fourth": null, "fourth_percent": 0, "nitrogen": 17}, "nominal_atomic_percent": {"B": 9.16, "N": 10.77, "O": 52.58, "Si": 24.19, "Zr": 3.3}, "method": "The learned potential PET-MAD-S 1.6 cooled 6 melts of about 100 atoms (starting temperature 4000 to 4400 K) at 110 to 120 K/ps, with its pressure corrected to DFT's, to 45% of their starting temperature, and then to 300 K in a few ps. r²SCAN+rVV10 then relaxed each glass's atoms and volume at 0 K. Springs kept the hot anions from pairing. So fast a quench leaves more disorder than a real glass has, and the composition may really crystallise or unmix. VASP then calculated the cells in r²SCAN+rVV10 at one k-point, without spin. A cell counts as relaxed if no force is over 0.15 eV/Å. A learned potential proposes how the ions follow a strain or a field, and directions in which it slides are pinned. That can leave one cell's modulus a fifth too high. The moduli are Voigt's averages, an upper bound. Neighbours are counted within 1.32 times the cation's usual distance to its three nearest anions, and their means are over the cations. The mean bond length averages each kind of bond's median. The formation energy is from the elements' crystals and molecules, whose runs had their own cutoff and k-meshes, with no correction. The electrons' responses are plain r²SCAN's. The spectrum is of independent electrons on a finer mesh, with the empty bands raised by HSE06's shift. Tauc's line is fitted where α is 30,000 to 200,000 per cm, and no gap is given where it ends well below the cells' lowest transitions. The index is at 633 nm, from ε∞ in a finite field, with that spectrum's dispersion.", "check_against_measurements": {"summary": "Against measurements on dense films and bulk glasses of oxides and oxynitrides, this method's mean error, and its root-mean-square error in a change, were: density 1% low and 5% (45 cases); Young's modulus 18% low and 21% (29 cases); index 1% high and 3% (34 cases); dielectric constant κ 3% low and 37% (76 cases); Tauc gap 13% low and 23% (31 cases, and 1 with no value). Over amorphous materials of all sorts, they were 1% high and 2% for 50 bond lengths, and 1% high and 13% for 53 coordination numbers. No formation energy or thermal conductivity was compared.", "properties": {"density": {"bar": "met", "least_change_taken_as_resolved": "12%"}, "Young's modulus": {"bar": "missed, with an error in a change of 21% (23% among films), against a bar of 11% and 64% for predicting no change", "least_change_taken_as_resolved": "26%"}, "refractive index": {"bar": "missed, with an error in a change of 4.1% among films, against a bar of 3.5% and 19% for predicting no change", "least_change_taken_as_resolved": "7%"}, "dielectric constant κ": {"bar": "missed, with an error in a change of 37% (45% among films), against a bar of 15% and 90% for predicting no change", "least_change_taken_as_resolved": "57%"}, "Tauc gap": {"bar": "missed, with an error in a change of 23%, against a bar of 9% and 39% for predicting no change", "least_change_taken_as_resolved": "26%"}, "mean bond length": {"bar": "missed, with an error in a change of 2.7% among films, against a bar of 2% and 22% for predicting no change", "least_change_taken_as_resolved": "4%"}, "mean coordination number": {"bar": "missed, with an error in a change of 13% (15% among films), against a bar of 10% and 69% for predicting no change", "least_change_taken_as_resolved": "17%"}}}, "caution": "Some of these results are doubtful; see the notes after them.", "density_g_per_cm3": {"mean": 2.532, "standard_error": 0.047, "cells": 6}, "youngs_modulus_gpa": {"mean": 74.949, "standard_error": 5.773, "cells": 6}, "refractive_index": {"mean": 1.613, "standard_error": 0.019, "cells": 4}, "static_dielectric_constant": {"mean": 5.149, "standard_error": 0.306, "cells": 4}, "tauc_gap_ev": {"mean": 4.65, "standard_error": 0.588, "cells": 4}, "mean_coordination": {"mean": 3.846, "standard_error": 0.036, "cells": 6}, "mean_bond_length_angstrom": {"mean": 1.648, "standard_error": 0.006, "cells": 6}, "formation_energy_ev_per_atom": {"mean": -2.549, "standard_error": 0.007, "cells": 6}, "reuss_lower_bound_on_youngs_modulus_gpa": 68.803, "neighbours": {"B": {"N": {"number": 1.055, "median_distance_angstrom": 1.453}, "O": {"number": 1.873, "median_distance_angstrom": 1.37}}, "N": {"B": {"number": 0.892, "median_distance_angstrom": 1.453}, "Si": {"number": 1.738, "median_distance_angstrom": 1.723}, "Zr": {"number": 0.323, "median_distance_angstrom": 2.227}}, "O": {"B": {"number": 0.325, "median_distance_angstrom": 1.37}, "Si": {"number": 1.486, "median_distance_angstrom": 1.623}, "Zr": {"number": 0.265, "median_distance_angstrom": 2.016}}, "Si": {"N": {"number": 0.774, "median_distance_angstrom": 1.723}, "O": {"number": 3.226, "median_distance_angstrom": 1.623}}, "Zr": {"N": {"number": 1.05, "median_distance_angstrom": 2.227}, "O": {"number": 4.2, "median_distance_angstrom": 2.016}}}, "spectrum": {"note": "Near and below the gap it includes the defect states that so fast a quench leaves.", "photon_energy_ev": [3.7, 4.2, 4.7, 5.2, 5.7, 6.2, 6.7, 7.2, 7.7], "epsilon_2": [0.0, 0.0, 0.032, 0.126, 0.22, 0.279, 0.447, 0.791, 1.196]}, "notes_on_the_results": {"known_limit": "Over the 6 cells of amorphous Si₆₆B₂₅Zr₉ oxynitride with 17% N, 5 of the 55 B atoms have only two neighbours. The learned potential's fast quench often leaves such atoms, so boron's coordination here, and the properties that depend on it, needn't be a real glass's.", "remarks": ["HSE06's highest filled and lowest empty levels at Γ, which may be a defect's, lie 5.29, 4.33, 4.86, 4.54 eV apart in the cells. It puts the six levels on each side of the gap 1.06 eV further apart, on average, than r²SCAN does.", "Tauc's line is fitted to the cells' mean r²SCAN spectrum of independent electrons, raised by that much, where α is 30,000 to 200,000 cm⁻¹. α first reaches 10,000 cm⁻¹ at 4.85 eV and 100,000 cm⁻¹ at 6.95 eV.", "The cells' own indices are 1.644, 1.647, 1.568, 1.595, and those cells' mean density is 2.539 g/cm³."]}, "run_times": ["melt and quench on the learned potential PET-MAD-S 1.6 (with VASP's single points, to correct its pressure), 6 runs (98 to 101 atoms): 3,275 to 4,427 s each on 4 vCPUs (Intel Xeon).", "r²SCAN+rVV10 relaxation in VASP, 6 runs (98 to 101 atoms): 229 to 581 s each on 16 vCPUs (AMD EPYC, Intel Xeon).", "r²SCAN response to a field in VASP, 4 runs (98 to 101 atoms): 1,286 to 1,921 s each on 16 vCPUs (AMD EPYC).", "r²SCAN+rVV10 force constants in VASP, 4 runs (98 to 101 atoms): 516 to 944 s each on 16 vCPUs (AMD EPYC).", "r²SCAN+rVV10 elastic constants in VASP, 6 runs (98 to 101 atoms): 660 to 1,327 s each on 16 vCPUs (AMD EPYC, Intel Xeon).", "HSE06 levels in VASP, 4 runs (98 to 101 atoms): 105 to 268 s each on 16 vCPUs (AMD EPYC, Intel Xeon).", "r²SCAN optical spectrum in VASP, 4 runs (98 to 101 atoms): 507 to 776 s each on 16 vCPUs (AMD EPYC, Intel Xeon).", "r²SCAN response to a field in VASP (again, by damped steps, as the Born charges had missed their sum rule), 2 runs (98 to 101 atoms): 1,745 to 2,702 s each on 16 vCPUs (AMD EPYC)."]}